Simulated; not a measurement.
{"formula": "CaBiVO5", "space_group": "P-1", "property": "band gap under pressure", "method": {"name": "r²SCAN, from cells of slightly less and more volume with the shape and atoms relaxed, at 0 K", "program": "dft", "known_error": "In our tests of r²SCAN on nine mostly stiff crystals without moments, the gap's dE/d ln V was on average 1.0 eV from the measured one and its dE/dP 7 meV per GPa, though a soft crystal's error per GPa can be many times that."}, "notes": ["The slopes leave out spin–orbit coupling, which can change them."], "caution": "Some of these results are doubtful; see the notes after them.", "structure": {"cell": {"a": 5.601, "b": 6.995, "c": 6.998, "alpha": 69.53, "beta": 66.89, "gamma": 84.25}, "sites": [["Ca", "2i", 0.115, 0.1258, 0.1862], ["Bi", "2i", 0.441, 0.2473, 0.4889], ["V", "2i", 0.2166, 0.6612, 0.123], ["O", "2i", 0.0422, 0.1852, 0.8036], ["O", "2i", 0.1641, 0.41, 0.2921], ["O", "2i", 0.2502, 0.68, 0.862], ["O", "2i", 0.2829, 0.0014, 0.4618], ["O", "2i", 0.479, 0.7626, 0.1175]], "relaxed_in": "r²SCAN", "starting_structure": "a calculated one from the Open Quantum Materials Database"}, "values": {"gap_slope_with_pressure_meV_per_GPa": null, "gap_slope_with_log_volume_eV": null, "least_direct_gap_slope_with_log_volume_eV": 5.41, "hydrostatic_bulk_modulus_GPa": 47.9}, "ground_state": {"method": "r²SCAN", "program": "dft", "energy_above_hull_meV_per_atom": 10, "band_gap_eV": 3.14, "band_gap_with_spin_orbit_eV": 3.07, "magnetic_order": "none"}, "notes_on_the_results": {"notes": ["With 2% less and more volume (steps of 0.02 in ln V), and the shape and atoms relaxed, the pressure changes by +1.08 and −0.84 GPa, which is a bulk modulus of 47.9 GPa. Each 1% of volume changes a by 0.24%, b by 0.35% and c by 0.70%, and the angles too.", "The r²SCAN gap changes by −95 meV when squeezed and by +83 meV when stretched. Those make no single slope. The squeezed side alone gives a dE/d ln V of 4.75 eV and the stretched side 4.16, and neither counts as a result.", "The least direct gap changes by −110 meV when squeezed and by +107 meV when stretched, so its dE/d ln V is 5.41 eV and its dE/dP is −113.0 meV per GPa.", "The remaining notes are on the crystal's structure and ground state.", "The crystal lies 10 meV per atom above another structure of this formula, a measured one (COD 2002619) in space group Pbca.", "Without spin–orbit coupling, a wide gap in r²SCAN of an oxide of Bi is typically within about 10% of the measured edge of absorption."]}, "run_times": {"this_property": ["r²SCAN relaxation in a fixed cell, 11 runs (16 atoms, 180 k-points): from 21 s (4 steps) to 97 s (6 steps) on 16 vCPUs, summing to 6.6 min.", "r²SCAN single point with band energies, 3 runs (16 atoms, 48 k-points): from 7 s (bands at 71 k-points) to 11 s (bands at 95 k-points) on 16 vCPUs, summing to 27 s.", "Together these used 1.9 vCPU-hours."]}}